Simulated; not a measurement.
{"formula": "Gd2RuOsP2O2", "space_group": "P-4m2", "property": "optical response and colour of a metal", "method": {"name": "r²SCAN", "program": "dft", "known_error": "In our tests on 21 metals, its reflectance near 633 nm missed the measured one by 4 percentage points in the median, but by 19 to 28 in copper, TiN and AuAl₂, and in an earlier test by 38 in VN."}, "notes": ["The spectrum is that of independent particles, without local fields or spin–orbit coupling. The free electrons' damping isn't calculated, but taken as 0.1 eV. The transitions between bands are smeared by 0.1 eV, and their lifetimes, which would smooth peaks and dips, are left out.", "A reflectance is a flat surface's at normal incidence, and the colour is that of its mirror reflection in daylight. They and ε are means over polarisations. The film is free-standing and has that mean ε, and the sunlight is AM1.5G. The sphere is far smaller than the wavelength, and a value for a range is a mean over photon energy. The dip is the lowest clear local minimum from 390 to 750 nm, and its place is only rough.", "These are the figures of the magnetic order that is given, and can change much with that order. The plasma energy and colour can be far off if the moments are false. r²SCAN misplaces the f levels of Gd, so the transitions from or to them are unreliable.", "The lowest plasmon is taken as the first energy at which ε₁ rises through zero with an ε₂ under 2, or under 5 if that zero is sharp. The strongest peak of energy loss can lie far higher. Over 8 eV ε₁ often grazes zero, so the plasmon can be many eV wide, and another zero could have counted. Its energy hasn't been tested against measurement.", "The remaining notes are on the crystal's structure and ground state.", "r²SCAN can choose the wrong magnetic order in a metal."], "values": {"unscreened_plasma_energy_of_free_electrons_eV": 2.95, "least_unscreened_plasma_energy_over_polarisations_eV": 0.35, "polarisation_of_plasmon_and_onset": "across c", "lowest_plasmon_eV": 17.47, "interband_onset_eV": null, "reflectance_percent": {"450 nm": 38, "550 nm": 43, "633 nm": 44, "650 nm": 43}, "permittivity_at_633_nm": {"ε1": 15, "ε2": 14}, "dip_in_reflectance": {"wavelength_nm": 420, "reflectance_percent": 31}, "interband_ε2": {"0.5 eV": 0.89, "0.75 eV": 2.8, "1 eV": 3.8, "1.25 eV": 3.8, "1.5 eV": 4.8, "2 eV": 15, "3 eV": 7.9, "5 eV": 3.7}, "colour_CIELAB": {"L*": 71, "a*": 1, "b*": 6, "C*": 6}, "sunlight_absorbed_by_an_opaque_piece_percent": 61, "daylight_through_a_10_nm_film_percent": 31, "width_of_hyperbolic_range_eV": 0.42, "absorption_of_a_small_sphere_in_water_um2_per_um3": {"400 to 700 nm": 13, "700 to 1350 nm": 4.0}, "mean_interband_ε2_from_800_to_2500_nm": 3.3}, "structure": {"cell": {"a": 3.986, "c": 8.051}, "sites": [["Gd", "2g", 0, 0.5, 0.3625], ["Ru", "1a", 0, 0, 0], ["Os", "1b", 0.5, 0.5, 0], ["P", "2g", 0, 0.5, 0.8516], ["O", "1c", 0.5, 0.5, 0.5], ["O", "1d", 0, 0, 0.5]], "relaxed_in": "r²SCAN", "starting_structure": "a calculated one from the Open Quantum Materials Database"}, "ground_state": {"method": "r²SCAN", "program": "dft", "energy_above_hull_meV_per_atom": 0, "magnetic_order": "antiferromagnetic"}, "notes_on_the_results": {"notes": ["The free electrons' plasma energy is 2.95 eV (3.6 across c and 0.4 along c). The plasmon is given for light polarised across c, where the crystal conducts best. That polarisation's ε₁ first rises through zero at 0.89 eV, but with an ε₂ of 7.2 that is too damped to count as a plasmon. The lowest zero that is sharp, or has little loss, is the plasmon at 17.47 eV.", "Up to 8 eV, the mean ε₂ of the transitions between bands has a local peak of 16 at 2.1 eV. For light polarised across c, the ε₂ of the transitions between bands is already over 1 at 0.3 eV, the lowest energy that is looked at, so no onset is given. A clear window, in which it stays under 1 just above the plasmon, is looked for only where the plasmon lies under 5 eV.", "Between 0.5 and 5 eV, a small sphere of it in water absorbs with its most prominent peak at 4.36 eV, where its cross-section for each volume is 40 μm² per μm³ and ε is 0.51 + 5.8i for the polarisation that absorbs most. The sphere's plasmon needs ε₁ near −3.5 and a small ε₂.", "From 0.3 eV, the lowest energy that is looked at, to 0.72 eV the crystal is hyperbolic: ε₁ is negative for one polarisation and positive for another, and in both larger in size than ε₂. The loss matters least at 0.52 eV, where ε is −35 + 9.8i across c and 10 + 0.15i along c. Its upper end is set by the negative ε₁, and just beyond it ε is −7.0 + 7.2i across c."]}, "run_times": {"this_property": ["r²SCAN single point with independent-particle optics (8 atoms, 648 k-points, 324-point k-mesh for the optics, 120 bands, k·p interpolation between the k-points, spin-polarised): 86 s on 16 vCPUs (Intel Xeon)."]}}